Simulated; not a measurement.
{"material": "amorphous Si₆₈B₂₇Zr₅ oxynitride with 59% N", "nominal_atomic_percent": {"B": 11.06, "N": 34.82, "O": 24.2, "Si": 27.87, "Zr": 2.05}, "how_its_cells_were_made": "The learned potential PET-MAD-S 1.6 cooled 6 melts of about 101 atoms (starting temperature 3800 to 4400 K) at 100 to 120 K/ps, with its pressure corrected to DFT's, to 45% of their starting temperature, and then to 300 K in a few ps. VASP, in r²SCAN+rVV10 without spin, then relaxed each glass's atoms and volume at 0 K. Springs kept the hot anions from pairing. So fast a quench leaves more disorder than a real glass has, and the composition may really crystallise or unmix.", "caution": "Some of these results are doubtful; see the notes after them.", "cell": "Number 3 of 6. One cell's values scatter about the glass's.", "atoms_in_the_cell": {"B": 11, "N": 35, "O": 24, "Si": 28, "Zr": 2}, "structure": {"method": "A learned potential's quench, last relaxed in r²SCAN+rVV10 by our DFT code.", "cubic_cell_side_angstrom": 10.654, "positions_angstrom": {"B": [[8.59, 4.52, 4.5], [1.72, 7.03, 4.5], [1.76, 0.49, 2.5], [9.04, 6.14, 0.11], [2.54, 0.81, 8.02], [0.78, 6.05, 8.03], [0.62, 6.85, 10.47], [8.49, 0.56, 2.97], [0.02, 7.23, 5.24], [7.25, 5.88, 7.68], [6.22, 9.4, 10.53]], "N": [[8.71, 7.16, 9.68], [6.13, 8.0, 0.11], [4.93, 4.05, 9.89], [7.43, 9.97, 9.94], [1.95, 10.5, 7.06], [10.02, 0.53, 6.0], [1.66, 2.0, 7.88], [1.2, 8.15, 5.32], [2.43, 4.02, 4.87], [6.36, 6.02, 8.78], [10.17, 3.6, 8.5], [1.61, 4.92, 7.48], [8.44, 4.04, 3.16], [4.99, 10.17, 0.21], [1.16, 6.9, 9.14], [9.39, 9.27, 8.07], [1.06, 7.71, 0.92], [10.41, 5.75, 0.21], [7.71, 7.1, 7.01], [10.14, 6.24, 7.49], [7.8, 5.82, 0.79], [2.2, 10.36, 1.37], [1.88, 3.77, 10.14], [0.72, 6.04, 4.79], [9.45, 1.52, 3.17], [10.12, 3.17, 0.79], [3.63, 8.02, 1.38], [2.66, 6.74, 3.46], [6.05, 1.68, 9.55], [9.03, 1.15, 9.55], [9.68, 4.17, 5.49], [7.72, 10.18, 2.97], [3.87, 6.7, 9.56], [1.09, 1.91, 5.09], [4.55, 4.41, 3.07]], "O": [[0.4, 3.76, 3.15], [2.08, 5.3, 1.4], [2.31, 9.14, 9.71], [4.24, 4.62, 7.5], [3.48, 9.42, 5.17], [6.84, 7.9, 4.34], [9.39, 7.49, 4.96], [2.31, 1.76, 2.78], [3.89, 1.92, 0.54], [5.09, 5.81, 1.09], [7.59, 5.51, 4.75], [8.11, 9.53, 5.62], [0.83, 10.59, 3.37], [7.87, 3.52, 9.82], [4.34, 10.31, 2.88], [7.58, 0.61, 7.45], [5.85, 10.41, 4.95], [7.86, 4.68, 7.39], [2.94, 8.03, 7.38], [3.82, 1.43, 4.86], [3.76, 5.97, 5.52], [3.65, 0.71, 8.76], [10.45, 9.79, 10.64], [6.27, 3.26, 1.25]], "Si": [[3.01, 4.89, 6.49], [7.12, 6.77, 10.16], [6.34, 3.21, 10.25], [7.08, 9.53, 4.38], [3.53, 5.32, 4.0], [4.79, 5.35, 8.87], [1.28, 3.52, 8.58], [10.56, 0.9, 4.37], [7.38, 0.81, 9.06], [9.34, 2.81, 9.85], [9.18, 10.04, 9.68], [2.34, 9.05, 6.25], [4.67, 7.19, 0.38], [4.58, 0.98, 10.09], [9.49, 4.59, 7.2], [3.84, 9.73, 1.45], [2.56, 2.3, 4.34], [0.57, 4.37, 4.67], [2.66, 7.74, 8.94], [9.06, 7.54, 8.05], [1.3, 9.31, 0.35], [7.86, 7.05, 5.31], [9.67, 3.13, 2.46], [0.89, 1.12, 6.61], [4.35, 10.57, 4.47], [0.74, 4.42, 0.53], [8.78, 10.33, 6.82], [2.3, 6.96, 1.83]], "Zr": [[3.79, 3.87, 0.93], [6.61, 4.88, 2.35]]}}, "density": {"method": "The volume that VASP's r²SCAN+rVV10 gave after the learned potential's quench.", "known_error": "It was 4% from the measured density (root mean square) in 45 oxide glasses and dense films.", "g_per_cm3": 2.69}, "thermal_conductivity": {"method": "Calculated by the harmonic theory of Allen and Feldman, in r²SCAN+rVV10 without spin, by our plane-wave PAW DFT code. That relaxed the cell's atoms again at its volume, to 0.003 eV/Å, and found its force constants by perturbation theory, at 500 eV and Γ. They were interpolated to 4×4×4 wavevectors, with the long-ranged forces of the Born charges. A mode's diffusivity sums its couplings to the others by the heat flux, and we gave that sum's delta function a Gaussian's standard deviation of 1.8 meV, which is four spacings of the lower half of the modes. The modes have Bose–Einstein statistics, and the structure is frozen at every temperature. Anharmonicity, the long free paths of sound waves, any electrons' heat and a film's interfaces are left out.", "known_error": "It usually reads low, and it failed its check on films. For about 55 bulk oxide glasses at room temperature, it gave a median 0.8 of the measured value, and 0.65 to 1.1 for eight in ten. About a quarter of those were measured as diffusivities, which we multiplied by our own heat capacities. For 19 oxide and nitride films the median was 0.8 too, but that range was 0.5 to 1.6, and it predicted the changes between one laboratory's films no better than assuming none. In–Zn and In–Ga–Zn oxides read 0.45 to 0.75, and no oxide of Hf or Zr could be checked. Other temperatures are nearly unchecked, and the cold values can be much lower still, as Si₃N₄'s was at 100 K.", "at_300_k_w_per_m_k": 1.01, "along_x_y_and_z_at_300_k_w_per_m_k": [1.08, 0.936, 1.02], "by_temperature_w_per_m_k": {"100 K": 0.405, "150 K": 0.624, "200 K": 0.79, "250 K": 0.915, "300 K": 1.01, "400 K": 1.15, "500 K": 1.23, "600 K": 1.29}}, "dielectric_response": {"method": "Perturbation theory in r²SCAN+rVV10 by our DFT code, on a shifted 2×2×2 mesh, with the ions' part from the harmonic modes at Γ. One soft mode can dominate that part in a cell.", "known_error": "These weren't themselves checked against measurements. In 356 oxide cells both constants were a median 2% above those of a method in VASP, whose static constant erred by about 25% against measured oxides. That one was 1.6 to 1.8 times too high for five of nine films with much La or Zr, and only 0.4 to 0.6 of the four highest measured constants, those of Nb₂O₅, SrTa₂O₆, LaLuO₃ and a bismuth borate.", "electronic_dielectric_constant": 3.29, "static_dielectric_constant": 6.78, "mean_born_charges_e": {"B": 2.06, "N": -2.24, "O": -1.88, "Si": 3.29, "Zr": 4.51}}, "notes_on_the_results": {"caution": ["In this cell, as last relaxed in r²SCAN+rVV10 by our DFT code, boron has only two neighbours within 2 Å at 1 of 11 sites. The learned potential's fast quench often leaves such atoms, which a real glass needn't have. In r²SCAN+rVV10, cells with them typically have a harmonic mode at 1,800 to 2,100 cm⁻¹, which cells without them lack."]}, "run_times": ["r²SCAN+rVV10 relaxation, perturbation theory with a field and Allen–Feldman sums in our DFT code (100 atoms): 426 s on 16 vCPUs (AMD EPYC)."]}